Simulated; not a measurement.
{"title": "H* + H* → H₂(g), at the two atoms of one dimer (Si–H and C–H) on H-covered Si(001)-2×1", "sort": "recombinative desorption", "process": "epitaxy on Si from the vapour, or its doping, pretreatment or contamination", "equation": "H* + H* → H₂(g)", "surface": "H-covered Si(001)-2×1: rows of dimers, eight to a cell. Each dangling bond bears H. The site is the two atoms of one dimer (Si and C), which each bear H. In the equation, * marks a group on the surface.", "series": [{"series": "recombinative desorption, as the site's atoms change (reaction: H* + H* → H₂(g); crystal: Si; face: (001)-2×1; cover of the other sites: H; site: the two atoms of one dimer)", "what_changes": "the site's atoms", "here": "at the two atoms of one dimer (Si–H and C–H)"}, {"series": "recombinative desorption, as the cover of the other sites changes (reaction: H* + H* → H₂(g); crystal: Si; face: (001)-2×1; at the two atoms of one dimer (Si–H and C–H))", "what_changes": "the cover of the other sites", "here": "H"}, {"series": "recombinative desorption, as the reaction changes (crystal: Si; face: (001)-2×1; cover of the other sites: H; site: the two atoms of one dimer; site's atoms: Si and C)", "what_changes": "the reaction", "here": "H* + H* → H₂(g), at the two atoms of one dimer (Si–H and C–H)"}, {"series": "recombinative desorption, as the site changes (reaction: H* + H* → H₂(g); crystal: Si; face: (001)-2×1; cover of the other sites: H; site's atoms: Si and C)", "what_changes": "the site", "here": "at the two atoms of one dimer (Si–H and C–H)"}], "method": {"slab": "The slab has 7 atomic layers, and was built at the bulk's r²SCAN+rVV10 lattice constants. Its lowest two layers are held, as is the underside's ending of H. The top's reconstruction and cover were chosen, and weren't tested against others. For this record DFT relaxed all but the 64 held atoms of the slab's 160 (Si₁₁₁CH₄₈), in a periodic cell of 15.37 by 15.37 Å at 90° (2.36 nm²) that is 22.5 Å high.", "dft": "Plane-wave PAW DFT in our DFT code, with a cutoff of 510 eV (around which the plane waves fade out), the single k-point (0.25, 0.25), Gaussian smearing of 0.02 eV and a dipole correction. Each gas is one molecule in a box, at the same cutoff. Structures were converged on r²SCAN+rVV10's own forces, to 0.03 eV/Å unless a doubt says otherwise, by our optimiser, in which a learned potential only chooses the next point. Each energy is then a single point with a search for lower electronic states, magnetic ones included. The values in HSE06-D3(BJ), rev-vdW-DF2, RPBE and ωB97M-V are such single points on r²SCAN+rVV10's structures, and not those methods' own minima or saddles. RPBE has no dispersion term, so can put a state that dispersion binds, as it does a large adsorbed molecule, far too high.", "search": "Paths were searched with the potential PET-MAD (PET-MAD-S 1.6, learned from r²SCAN without spin), with D3(BJ) added. From 3 choices of reacting atoms it relaxed 95 poses with the bonds half made, tried to climb from 3 of them to saddles, and drove the bonds from 10 other starts, and found 12 paths, repeats included. One of the lowest paths was then tried in DFT. Each saddle has a negative curvature in DFT, and was followed down on both sides. A lower path, or another reaction altogether, may exist.", "clusters": "A value “on a cluster” is the slab's in ωB97M-V, plus the named method's less ωB97M-V's on CH14Si8, which is cut from each structure around the reacting atoms, with H on its 12 cut bonds. A gas is its own cluster. Those runs are our DFT code's, all-electron and scalar-relativistic, with the functionals in x2c-TZVPPall with added diffuse functions, and with no counterpoise correction. CCSD(T) is on restricted Hartree–Fock orbitals, with a frozen core and frozen natural orbitals, in x2c-TZVPPall, and MP2 adds the step to x2c-QZVPPall with diffuse functions, without extrapolating. Whatever the cluster leaves out, such as most of a molecule's binding by dispersion, stays the hybrid's. As a test of the cut, the change from r²SCAN+rVV10 to ωB97M-V in the barrier differs by 0.05 eV between cluster and slab, or 2% of that value.", "zero_point_terms": "They are harmonic, from the vibrations of 8 atoms at and around the reacting bonds, with all the others held. Each is for r²SCAN+rVV10's own states, and needn't suit a method whose value is between others."}, "known_errors": ["This sort of step missed our check against measurements. Against 6 measured barriers to the desorption of H₂ from Si, Ge and diamond, and of HCl and HBr from Ge, with zero-point terms added and the lowest of our mechanisms for each, r²SCAN+rVV10 was off by 0.33 eV on average (15% of their mean size), and too high in 4. On the same structures the error was 0.34 eV (15%) in HSE06-D3(BJ), 0.43 eV (19%) in rev-vdW-DF2, 0.49 eV (21%) in RPBE. Of 8 differences over 0.3 eV between those cases, r²SCAN+rVV10 had the right sign in 8, and was off by 0.63 eV (39%) on average. Most of the references rest on desorption peaks with an assumed prefactor, and are uncertain by about 15%. The largest misses, on diamond, are each for one mechanism. ", "In 94 random steps of this kind, a second search with two to four times the tries found a path more than 0.1 eV lower, or one with no barrier, in 6, where barriers averaged 1.0 eV. Six slower ones hadn't ended, and neither search can find a mechanism that wasn't among its routes.", "On our structures, mostly of non-metals, VASP's single points repeated 133 of r²SCAN+rVV10's barriers to 0.008 eV on average (1% of their mean size), and 159 reaction energies to 0.012 eV (1%). A finer k-mesh moved such values by under 0.01 eV on average (under 1%), and by 0.17 eV at most.", "Energies are electronic ones, extrapolated to no smearing, with no zero-point, thermal or entropy terms and no spin–orbit coupling. They hold for this slab and coverage, and the slab's size wasn't varied for this case."], "reacting_bonds": {"site_and_mechanism": "the two groups join and leave", "bonds_to_form": ["H159–H160"], "bonds_to_break": ["Si11–H159", "C12–H160"], "pairs_that_the_search_drew_together": ["Si11–H160"]}, "outcome": "One saddle was found on the path.", "values": [{"quantity": "barrier", "definition": "The energy of the saddle less that of the surface before the step.", "eV": {"r²SCAN+rVV10": 3.03, "CCSD(T) on a cluster": 3.28, "HSE06-D3(BJ)": 3.05, "rev-vdW-DF2": 2.91, "RPBE": 2.93, "ωB97M-V": 3.28}, "agreement": "The slab's 4 methods with dispersion span 0.37 eV, or 12% of r²SCAN+rVV10's value.", "zero_point_term_to_add_eV": {"r²SCAN+rVV10": -0.15}}, {"quantity": "reverse barrier", "definition": "The energy of the saddle less that of the path's end.", "eV": {"r²SCAN+rVV10": 0.78, "CCSD(T) on a cluster": 1.02, "HSE06-D3(BJ)": 0.72, "rev-vdW-DF2": 0.86, "RPBE": 0.93, "ωB97M-V": 0.89}, "agreement": "The slab's 4 methods with dispersion span 0.17 eV, or 22% of r²SCAN+rVV10's value.", "zero_point_term_to_add_eV": {"r²SCAN+rVV10": 0.05}}, {"quantity": "reaction energy", "definition": "The energy of the products apart less that of the surface before the step. It's negative where the step releases energy. The surface after is the lowest of 3 relaxed forms.", "eV": {"r²SCAN+rVV10": 2.28, "CCSD(T) on a cluster": 2.29, "HSE06-D3(BJ)": 2.39, "rev-vdW-DF2": 2.08, "RPBE": 1.99, "ωB97M-V": 2.45}, "agreement": "The slab's 4 methods with dispersion agree on the sign, and span 0.37 eV, or 16% of r²SCAN+rVV10's value. RPBE, without dispersion, has the same sign as r²SCAN+rVV10.", "zero_point_term_to_add_eV": {"r²SCAN+rVV10": -0.24}}, {"quantity": "reaction energy before anything leaves", "definition": "The energy of the path's end less that of the surface before the step.", "eV": {"r²SCAN+rVV10": 2.25, "CCSD(T) on a cluster": 2.26, "HSE06-D3(BJ)": 2.33, "rev-vdW-DF2": 2.04, "RPBE": 2.0, "ωB97M-V": 2.39}, "agreement": "The slab's 4 methods with dispersion agree on the sign, and span 0.35 eV, or 16% of r²SCAN+rVV10's value. RPBE, without dispersion, has the same sign as r²SCAN+rVV10.", "zero_point_term_to_add_eV": {"r²SCAN+rVV10": -0.2}}, {"quantity": "desorption energy of what leaves", "definition": "The energy of the products apart less that of the path's end. It includes the surface's relaxation afterwards, and no barrier to it was searched for.", "eV": {"r²SCAN+rVV10": 0.03, "CCSD(T) on a cluster": 0.03, "HSE06-D3(BJ)": 0.06, "rev-vdW-DF2": 0.04, "RPBE": -0.02, "ωB97M-V": 0.05}, "agreement": "The slab's 4 methods with dispersion agree on the sign, and span 0.03 eV.", "zero_point_term_to_add_eV": {"r²SCAN+rVV10": -0.04}}], "rate_constants": {"about": "log₁₀ of rates in s⁻¹ over one saddle at one site, by harmonic transition-state theory. Each takes its method's energies, and r²SCAN+rVV10's quantum vibrations of the atoms that the zero-point terms cover, with those under 50 cm⁻¹ raised to that. The spread is that of the methods with dispersion. It isn't the whole error, since tunnelling, other paths, anharmonic motion and the other atoms' entropy are left out. None is given where a barrier is too low for the theory, or from a molecule that the method binds by under 3kT. They haven't been checked against measurements, and aren't rates of growth or etching.", "tables": [{"of": "From the surface before the step over the saddle.", "rates": [{"celsius": 400, "log10_per_second": {"r²SCAN+rVV10": -8.3, "CCSD(T) on a cluster": -10.2, "HSE06-D3(BJ)": -8.5, "rev-vdW-DF2": -7.4, "RPBE": -7.6, "ωB97M-V": -10.3}, "spread_in_decades": 2.9}, {"celsius": 600, "log10_per_second": {"r²SCAN+rVV10": -3.3, "CCSD(T) on a cluster": -4.7, "HSE06-D3(BJ)": -3.5, "rev-vdW-DF2": -2.6, "RPBE": -2.8, "ωB97M-V": -4.8}, "spread_in_decades": 2.2}, {"celsius": 800, "log10_per_second": {"r²SCAN+rVV10": -0.1, "CCSD(T) on a cluster": -1.3, "HSE06-D3(BJ)": -0.3, "rev-vdW-DF2": 0.4, "RPBE": 0.3, "ωB97M-V": -1.3}, "spread_in_decades": 1.7}, {"celsius": 1000, "log10_per_second": {"r²SCAN+rVV10": 2.0, "CCSD(T) on a cluster": 1.1, "HSE06-D3(BJ)": 1.9, "rev-vdW-DF2": 2.5, "RPBE": 2.4, "ωB97M-V": 1.0}, "spread_in_decades": 1.5}]}]}, "states": {"about": "All of these are r²SCAN+rVV10's, unless a key names another method. An atom's number is its place in the cell, and a bonded neighbour is any atom within about 1.3 times the sum of the covalent radii, which at a saddle can be a mere contact. Energies count from the surface before the step, with any arriving gas far away. An imaginary wavenumber is from DFT's curvature along a direction that the optimiser's model gave, so its size is a lower limit. Stiff vibrations are the harmonic ones above 1300 cm⁻¹, of the atoms around the reacting bonds alone. Bader's charges are left out where their basins were doubtful, and on a slab with covalent bonds between like atoms, where their signs can mislead. Löwdin's are on another scale, and are too positive by the electrons that their orbitals miss, as their mean shows. A slab's gap and edges are those of the whole thin slab at its k-points, surface states and underside included, so they aren't the material's own. Those points omit Γ, so they can overstate even the slab's gap, and serve only to compare states. Where a molecule has no bound empty level, its LUMO is a state of its box. The dipole is the whole cell's, and is positive where its positive end is on top.", "in_order": [{"state": "the surface before the step", "is": "a minimum", "energy_eV": 0.0, "lengths_Å": {"H159–H160": 2.68, "Si11–H159": 1.49, "C12–H160": 1.1, "Si11–H160": 2.49}, "stiff_vibrations_per_cm": [2158, 3010], "bonded_neighbours_Å": {"Si11": "H159 1.49, C12 1.98, Si27 2.38, Si23 2.38", "C12": "H160 1.10, Si24 1.96, Si28 1.96, Si11 1.98", "H159": "Si11 1.49", "H160": "C12 1.10"}, "loewdin_charges_e": {"Si11": 0.44, "C12": -0.81, "H159": -0.06, "H160": 0.22, "mean of all atoms": 0.04}, "gap_eV": {"r²SCAN+rVV10": 1.91, "HSE06-D3(BJ)": 2.37}, "band_edges_from_the_vacuum_eV": {"r²SCAN+rVV10": {"highest_filled": -5.32, "lowest_empty": -3.41}, "HSE06-D3(BJ)": {"highest_filled": -5.57, "lowest_empty": -3.2}}, "dipole_e_Å": 0.26}, {"state": "the path's start", "is": "a minimum", "energy_eV": 0.0, "lengths_Å": {"H159–H160": 2.68, "Si11–H159": 1.49, "C12–H160": 1.1, "Si11–H160": 2.49}}, {"state": "the saddle", "is": "a saddle", "energy_eV": 3.03, "lengths_Å": {"H159–H160": 0.91, "Si11–H159": 1.75, "C12–H160": 1.83, "Si11–H160": 1.72}, "angles_deg": {"Si11–H159–H160": 73, "C12–H160–H159": 140}, "imaginary_wavenumber_per_cm": 1033, "stiff_vibrations_per_cm": [1586, 2163], "bonded_neighbours_Å": {"Si11": "H160 1.72, H159 1.75, C12 1.86, Si27 2.36, Si23 2.36", "C12": "Si11 1.86, Si28 1.88, Si24 1.88", "H159": "H160 0.91, Si11 1.75", "H160": "H159 0.91, Si11 1.72"}, "loewdin_charges_e": {"Si11": 0.6, "C12": -0.96, "H159": 0.01, "H160": 0.21, "mean of all atoms": 0.04}, "gap_eV": {"r²SCAN+rVV10": 1.57, "HSE06-D3(BJ)": 2.02}, "dipole_e_Å": 0.32}, {"state": "the path's end", "is": "a minimum", "energy_eV": 2.25, "lengths_Å": {"H159–H160": 0.74, "Si11–H159": 3.45, "C12–H160": 3.88, "Si11–H160": 3.13}, "stiff_vibrations_per_cm": [4396], "bonded_neighbours_Å": {"Si11": "C12 1.79, Si23 2.33, Si27 2.33", "C12": "Si11 1.79, Si28 1.89, Si24 1.89", "H159": "H160 0.74", "H160": "H159 0.74"}, "loewdin_charges_e": {"Si11": 0.47, "C12": -0.83, "H159": 0.05, "H160": 0.03, "mean of all atoms": 0.04}, "gap_eV": {"r²SCAN+rVV10": 1.56, "HSE06-D3(BJ)": 2.02}, "dipole_e_Å": 0.24}, {"state": "the surface after the step", "is": "a minimum", "bonded_neighbours_Å": {"Si11": "C12 1.79, Si23 2.34, Si27 2.34", "C12": "Si11 1.79, Si24 1.89, Si28 1.89"}, "loewdin_charges_e": {"Si11": 0.46, "C12": -0.83, "mean of all atoms": 0.04}, "gap_eV": {"r²SCAN+rVV10": 1.52, "HSE06-D3(BJ)": 1.98}, "band_edges_from_the_vacuum_eV": {"r²SCAN+rVV10": {"highest_filled": -5.18, "lowest_empty": -3.66}, "HSE06-D3(BJ)": {"highest_filled": -5.4, "lowest_empty": -3.42}}, "dipole_e_Å": 0.22}, {"state": "the leaving gas", "is": "a molecule of H₂", "lengths_Å": {"H159–H160": 0.74}, "stiff_vibrations_per_cm": [4429], "bonded_neighbours_Å": {"H159": "H160 0.74", "H160": "H159 0.74"}, "loewdin_charges_e": {"H159": 0.04, "H160": 0.04, "mean of all atoms": 0.04}, "homo_lumo_gap_eV": {"r²SCAN+rVV10": 10.91, "HSE06-D3(BJ)": 11.49}}]}, "structures": {"about": "Positions in Å of the reacting groups and the atoms that hold them, with the vacuum along +z. The slab is periodic in its plane, so two bonded atoms may be printed a cell apart. The minima and saddles are r²SCAN+rVV10's.", "the path's start": "Si11 8.81 7.69 14.81; C12 10.78 7.69 14.58; Si23 7.85 5.79 13.75; Si24 11.33 6.00 13.74; Si27 7.85 9.58 13.75; Si28 11.33 9.37 13.74; H159 8.57 7.69 16.29; H160 11.17 7.69 15.61", "the saddle": "Si11 8.88 7.69 14.47; C12 10.75 7.69 14.44; Si23 7.84 5.71 13.72; Si24 11.34 6.03 13.77; Si27 7.84 9.67 13.72; Si28 11.34 9.35 13.77; H159 8.87 7.69 16.22; H160 9.74 7.69 15.96", "the path's end": "Si11 8.89 7.69 14.40; C12 10.68 7.69 14.33; Si23 7.84 5.71 13.74; Si24 11.33 6.00 13.77; Si27 7.84 9.66 13.74; Si28 11.33 9.38 13.77; H159 7.71 7.68 17.64; H160 8.44 7.68 17.50"}, "run_times": ["relaxations with the learned potential PET-MAD and D3(BJ) (160 atoms): 44 s on 8 vCPUs (AMD EPYC).", "search for the step's paths with the learned potential PET-MAD and D3(BJ) (160 atoms): 982 s on 16 vCPUs (AMD EPYC).", "r²SCAN+rVV10 relaxation in our DFT code, with the learned potential PET-MAD choosing the steps, 4 runs (158 to 160 atoms): 78 to 195 s each on 16 vCPUs (AMD EPYC, Intel Xeon).", "r²SCAN+rVV10 single point in our DFT code, with a search for lower electronic states, 8 runs (158 to 160 atoms): 146 to 405 s each on 16 vCPUs (AMD EPYC, Intel Xeon).", "r²SCAN+rVV10 search for saddles and their ends in our DFT code, with the learned potential PET-MAD choosing the steps (160 atoms): 1,189 s on 16 vCPUs (AMD EPYC).", "r²SCAN+rVV10 relaxation of a molecule in our DFT code, with the learned potential PET-MAD choosing the steps (2 atoms): 23 s on 8 vCPUs (AMD EPYC).", "r²SCAN+rVV10 single point of a molecule in our DFT code, with a search for lower electronic states (2 atoms): 26 s on 8 vCPUs (AMD EPYC).", "rev-vdW-DF2 single point of a molecule in our DFT code, with a search for lower electronic states (2 atoms): 26 s on 8 vCPUs (Intel Xeon).", "RPBE single point of a molecule in our DFT code, with a search for lower electronic states (2 atoms): 9 s on 8 vCPUs (AMD EPYC).", "HSE06-D3(BJ) single point of a molecule in our DFT code, with a search for lower electronic states (2 atoms): 17 s on 8 vCPUs (AMD EPYC).", "ωB97M-V single point of a molecule in our DFT code, with a search for lower electronic states (2 atoms): 48 s on 8 vCPUs (AMD EPYC).", "rev-vdW-DF2 single point in our DFT code, with a search for lower electronic states (160 atoms): 118 s on 16 vCPUs (AMD EPYC).", "RPBE single point in our DFT code, with a search for lower electronic states (160 atoms): 64 s on 16 vCPUs (AMD EPYC).", "HSE06-D3(BJ) single point in our DFT code, with a search for lower electronic states (160 atoms): 24 s on one H200.", "ωB97M-V single point in our DFT code, with a search for lower electronic states (160 atoms): 60 s on one H200.", "rev-vdW-DF2 single points on 3 structures in our DFT code, with a search for lower electronic states (160 atoms): 270 s on 16 vCPUs (AMD EPYC).", "RPBE single points on 3 structures in our DFT code, with a search for lower electronic states (160 atoms): 130 s on 16 vCPUs (AMD EPYC).", "HSE06-D3(BJ) single points on 3 structures in our DFT code, with a search for lower electronic states (160 atoms): 61 s on one H200.", "ωB97M-V single points on 3 structures in our DFT code, with a search for lower electronic states (160 atoms): 187 s on one H200.", "r²SCAN+rVV10 force constants by finite differences in our DFT code, 4 runs (158 to 160 atoms): 515 to 801 s each on 16 vCPUs (AMD EPYC).", "r²SCAN+rVV10 force constants by finite differences in our DFT code (2 atoms): 50 s on 8 vCPUs (Intel Xeon).", "single points of a molecule or a capped cluster in HSE06-D3(BJ), ωB97M-V, r²SCAN+rVV10, in a triple-zeta basis, in our DFT code, 5 runs (2 to 23 atoms): 6 to 110 s each on 8 vCPUs (AMD EPYC, Intel Xeon).", "CCSD(T) of a molecule or a capped cluster in a triple-zeta basis, with MP2 in a quadruple-zeta one, in our DFT code, 4 runs (21 to 23 atoms): 59 to 123 s each on 32 vCPUs (AMD EPYC).", "CCSD(T) of a molecule or a capped cluster in a triple-zeta basis, with MP2 in a quadruple-zeta one, in our DFT code (2 atoms): 6 s on 8 vCPUs (AMD EPYC)."]}